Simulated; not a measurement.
{"formula": "Mg16AgAl12", "space_group": "R3m", "property": "Bader charges", "method": {"name": "r²SCAN, with Bader's analysis of the density", "program": "our DFT code", "known_error": "In our tests on over 100 crystals, our DFT code's and VASP's mean charges of an element differed by 0.01 e in the median, and by about 0.3 e at most, in perchlorates, where our DFT code's match a calculation with all the electrons."}, "notes": ["Sites are numbered by element in the order of the structure's list, and are given only where an element's atoms differ by 0.05 e or more.", "A Bader charge is not an oxidation state: in a salt it's usually smaller, and in an alloy it also counts how the atoms share the space.", "Our own script averages the atoms' charges, and gives any maximum of the density on a bond between two like atoms of a non-metal or metalloid to those atoms.", "Electrons between the atoms, as in an electride, count as an atom's unless the density has a maximum there."], "values": {"mean_charges_e": {"Mg": 1.39, "Ag": -1.16, "Al": -1.76}, "charges_of_unlike_sites_e": {"Mg1": 1.52, "Mg2": 1.41, "Mg3": 1.41, "Mg4": 1.33, "Mg5": 1.38, "Al1": -1.72, "Al2": -1.99, "Al3": -1.66}, "mean_basin_volumes_Å3": {"Mg": 8.1, "Ag": 27.5, "Al": 34.2}}, "structure": {"cell": {"a": 14.631, "c": 9.17}, "sites": [["Mg", "3a", 0, 0, 0], ["Mg", "9b", 0.0976, 0.9024, 0.4955], ["Mg", "9b", 0.1164, 0.8836, 0.8897], ["Mg", "9b", 0.2003, 0.7997, 0.1199], ["Mg", "18c", 0.0408, 0.3603, 0.3656], ["Ag", "3a", 0, 0, 0.3046], ["Al", "9b", 0.208, 0.792, 0.6102], ["Al", "9b", 0.2706, 0.7294, 0.3761], ["Al", "18c", 0.0007, 0.1848, 0.1867]], "relaxed_in": "r²SCAN", "starting_structure": "a calculated one from the Alexandria database"}, "ground_state": {"method": "r²SCAN", "program": "our DFT code", "energy_above_hull_meV_per_atom": 18, "magnetic_order": "none"}, "notes_on_the_results": {"notes": ["The remaining notes are on the crystal's structure and ground state.", "Another structure of this formula, one from the Materials Project in space group Cm, lies 12 meV per atom below the crystal."]}, "run_times": {"this_property": ["Our DFT code, r²SCAN single point with Bader charges (29 atoms, 6×6×6 k-mesh): 34 s on 16 vCPUs (Intel Xeon)."]}}